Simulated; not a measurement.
{"step": "AlH(CH3)2Cl* → AlH(CH3)Cl* + CH3*", "face": "γ-TiAl(110)", "about": "Part of a network of reactions for the thermal atomic layer deposition of TiAl on itself. The slab was cut from the crystal at rev-vdW-DF2's lattice (a = 2.808, c = 4.064 Å), and is 8.4 Å thick, with its lowest 57% of atoms held and Al outermost. Its indices are those of the usual four-atom cell, whose a is √2 times that one. In rev-vdW-DF2 it had the lowest surface energy, by only 1 to 3%, of 8 endings of 5 low-index faces that aren't polar, each in its smallest cell, at chemical potentials midway between those of the film's equilibria with its two neighbouring solids. In rev-vdW-DF2's tests of this slab with Cl, CO and an adatom, a finer k-mesh than the energies' moved an energy of adsorption by up to 0.02 eV (1.3%), a wider cell (where the site was the same) by 0.02 eV (1.4%), and more held layers by 0.09 eV (6.0%), where the percentages are of those energies' mean size. The film is taken to be this form of the crystal, though it may grow in another, or be amorphous. The clean slab has no moment in rev-vdW-DF2, but r²SCAN+rVV10 has a magnetic state that is 5 meV an atom lower, which isn't used.", "method": "Plane-wave PAW DFT in our DFT code. rev-vdW-DF2 made the structures and vibrations, from starts that learned potentials proposed, and r²SCAN+rVV10, optB88-vdW and RPBE are single points on those structures. optB88-vdW is close kin to rev-vdW-DF2, so their agreement shows little, and RPBE has no dispersion, so it binds large fragments too weakly. A star marks what is adsorbed. Each fragment is alone in its cell on a clean face, where a film that grows is crowded and rough. Energies are electronic, with no zero-point energy unless they say so. The slab is Al48Ti36, with its lowest 48 atoms held, in a cell of 1.37 nm² by 25 Å, with a dipole correction. Its k-mesh is 2×2 shifted for structures and 3×3 for energies, which are extrapolated from a Gaussian smearing of 0.2 eV. Each energy had a search for lower electronic states. rev-vdW-DF2's also tested for a magnet, and the other methods have spin only where it found one. Wavenumbers are with the slab held still, so by the reduced mass the stretch of a bond to one of its atoms is too low, by up to about half where that atom is much the lighter. Reactants and products are each at their lowest found, and apart, from runs that aren't among those timed here. Atoms count as bonded within 1.22 times the sum of their covalent radii plus 0.1 Å, and hollows of different stacking aren't told apart.", "search": "The learned potential PET-MAD began 18 scans and 40 guesses with the bonds half made, and refined the lowest, which it also tried at 24 other places. Another learned potential climbed from 32 copies of the lowest tops. A second search began from a low pose of AlH(CH3)2Cl* that DFT had relaxed, and DFT also tried pulling that apart. DFT tried 2 of the lowest paths, and a lower one may exist. Moves between sites and conformers are taken to be faster than the step. One calculator jumped between all these structures, which is the likely cause of any warning on its trajectory's energy.", "known_errors": ["Against 15 barriers of small molecules on Ru, Rh, Ir and NiAl, derived from measurements (three are those of functionals that match molecular beams, one of them RPBE), the mean absolute error was 0.41 eV (46% of the mean size) in rev-vdW-DF2, 0.50 (55%) in r²SCAN+rVV10, 0.35 (39%) in optB88-vdW and 0.16 (18%) in RPBE. On average rev-vdW-DF2 put the 7 from the gas 0.56 eV (77%) too low, the 5 splittings on the surface 0.29 eV (31%) too low and the 3 recombinations 0.28 eV (22%) too high. In rev-vdW-DF2, 29 differences between them of over 0.2 eV (0.87 on average) were 58% off, and 86% had the right sign. So rev-vdW-DF2 missed our pass mark (0.2 eV and 25%, with differences under 50% off and 85% right in sign). RPBE met it. Trends between faces are barely tested. No measured case had a halogen, a precursor or a large ligand, or was on Mo or a silicide.", "In all 26 whole reactions that were checked against tabulated enthalpies (of metal halides, carbonyls and RuO₄), all four methods put the way from the gaseous precursor to the film too far uphill, by a mean 1.6 to 1.9 eV a molecule (47% to 57% of the mean size). Their spread doesn't show this error, and how it's shared among the steps is unknown.", "A random 162 steps were searched again on PET-MAD alone, about three times as hard and from another seed. In rev-vdW-DF2 its top was over 0.1 eV lower (about 14% of a typical barrier) in 24, and that much higher in 11. Only 10 of the lower ones were converged saddles that lead to the products, and those were at most 0.5 eV lower.", "As a test of the program alone, VASP made r²SCAN+rVV10 single points on the same structures for 1099 steps of smaller fragments without spin. Its barriers differed from our DFT code's by a mean 0.004 eV (0.6% of their mean size), and by at most 0.03."], "outcome": "The top is a saddle that was converged on DFT's forces, with a negative curvature along its mode. DFT relaxations from its two sides gave the structures before and after it. Those could stop at 0.05 eV/Å, so either may be a shelf and no true minimum.", "top_above_the_reactants_eV": {"r²SCAN+rVV10": 0.38, "optB88-vdW": 0.25}, "reaction_energy_eV": {"rev-vdW-DF2": 0.03, "r²SCAN+rVV10": 0.16, "optB88-vdW": -0.07, "RPBE": -0.27, "range": "0.43 eV, 325% of their mean size (0.23 eV without RPBE)", "signs": "differ"}, "rates": {"about": "By transition-state theory, at kT/h over the highest in free energy of the top and the two sides, with no tunnelling, diffusion or count of equivalent paths. Where two fragments meet, a constant is per site, and is to be multiplied by both coverages. The adsorbate's atoms vibrate harmonically on a rigid slab, with imaginary modes and those under 50 cm⁻¹ raised to that, which understates the entropy of what is loosely bound.", "°C": [200, 300, 400], "forward": {"rev-vdW-DF2_zero_point_change_to_the_top_eV": 0.03, "rev-vdW-DF2_prefactor_over_the_top_at_300_°C_per_s": "6.5e+12", "log10_rate_constant_per_s": {"rev-vdW-DF2": [9.3, 9.9, 10.3], "r²SCAN+rVV10": [8.4, 9.2, 9.7], "optB88-vdW": [9.8, 10.4, 10.7], "RPBE": [9.3, 9.9, 10.3], "range": [1.4, 1.2, 1.0], "range_without_RPBE": [1.4, 1.2, 1.0]}}, "backward": {"rev-vdW-DF2_zero_point_change_to_the_top_eV": 0.04, "rev-vdW-DF2_prefactor_over_the_top_at_300_°C_per_s": "3.7e+11", "log10_rate_constant_per_s": {"rev-vdW-DF2": [8.3, 8.9, 9.2], "r²SCAN+rVV10": [8.8, 9.3, 9.6], "optB88-vdW": [7.8, 8.4, 8.9], "RPBE": [5.2, 6.3, 7.0], "range": [3.6, 3.0, 2.6], "range_without_RPBE": [1.0, 0.9, 0.7]}}}, "in_rev-vdW-DF2": {"apart": {"AlH(CH3)2Cl*": "Al to 4 Al and 1 Ti; C to 1 Al (×2); H to 2 Ti", "AlH(CH3)Cl*": "Al to 4 Al and 1 Ti; Cl to 1 Al; H to 1 Al", "CH3*": "C to 1 Al"}, "along_the_path": {"before": {"eV_against_the_top_on_the_structures_mesh": -0.06, "parting_Al1–C2_Å": 2.17, "bonded": "Al to 2 Al and 1 Ti; C to 1 Al; Cl to 1 Al; H to 2 Al and 1 Ti"}, "top": {"eV_against_the_top_on_the_structures_mesh": 0.0, "parting_Al1–C2_Å": 2.57, "bonded": "Al to 3 Al and 1 Ti; C to 1 Al; Cl to 1 Al; H to 2 Al and 1 Ti"}, "after": {"eV_against_the_top_on_the_structures_mesh": -0.72, "parting_Al1–C2_Å": 3.36, "bonded": "Al to 2 Al and 1 Ti; C to 1 Al; Cl to 1 Al; H to 1 Al and 2 Ti"}}, "at_the_top": {"bonds_to_the_slab_Å": {"Al1–Ti(s)": [2.8], "Al1–Al(s)": [2.88, 2.9, 3.05], "C2–Al(s)": [2.06], "Cl10–Al(s)": [2.4], "H11–Ti(s)": [1.81], "H11–Al(s)": [1.86, 1.9]}, "own_bonds_Å": {"Al1–C6": 1.97, "Al1–Cl10": 2.38, "Al1–H11": 1.79}, "bader_charge_e": -1.72, "bader_charges_e": {"Al1": 1.7, "C2": -0.81, "C6": -0.7, "Cl10": -0.86}, "work_function_eV": {"clean": 4.29, "with_it": 4.34}, "d_band_centre_of_the_bonded_atoms_when_clean_eV": 1.13, "largest_move_of_a_slab_atom_Å": 0.35, "wavenumbers_cm-1": "115i 55 79 90 101 135 150 154 176 211 242 266 413 555 606 643 652 657 886 1027 1170 1183 1388 1391 1397 1406 1516 2897 2926 2967 3004 3012 3022", "structure_Å": "Al1 0.00 0.00 1.58; C2 1.99 1.46 2.31; H3 2.97 1.97 2.41; H4 2.04 0.64 3.04; H5 1.24 2.20 2.64; C6 -1.01 0.51 3.20; H7 -1.43 1.52 3.13; H8 -1.84 -0.20 3.36; H9 -0.35 0.47 4.09; Cl10 1.33 -1.81 2.37; H11 1.15 -0.26 0.23; Ti(s) 0.05 -0.23 -1.21; Al(s) -2.03 -1.63 0.00; Al(s) -2.07 1.19 -0.02; Al(s) 2.24 1.29 0.27; Al(s) 2.18 -1.80 0.12"}}, "notes": ["Past the top further bonds part, to give Al(CH3)Cl* + CH3* + H*, so the path doesn't end at the equation's products, and any backward rate follows only from detailed balance."], "notes_on_the_results": {"doubts": ["AlH(CH3)2Cl* is 0.19 eV higher in rev-vdW-DF2 in the lowest pose found with no bond past the usual limit."]}, "run_times": ["a search for a fragment's poses with the learned potential PET-MAD (95 atoms): 694 s on 16 vCPUs (AMD EPYC).", "a search for a step's saddles with the learned potential PET-MAD, 2 runs (95 atoms): 1,563 to 2,792 s each on 16 vCPUs (Intel Xeon).", "rev-vdW-DF2 search for a saddle and its ends in our DFT code, with the learned potential PET-MAD choosing the steps, 5 runs (95 atoms): 455 to 9,155 s each on 16 vCPUs (AMD EPYC, Intel Xeon).", "rev-vdW-DF2 relaxation of a slab in our DFT code (84 atoms): 24 s on 16 vCPUs (AMD EPYC).", "rev-vdW-DF2 single point on a slab in our DFT code, with a search for lower electronic states, 3 runs (84 to 95 atoms): 22 to 480 s each on 16 vCPUs (AMD EPYC, Intel Xeon).", "r²SCAN+rVV10 single point on a slab in our DFT code, with a search for lower electronic states, 2 runs (84 to 95 atoms): 85 to 172 s each on 16 vCPUs (AMD EPYC).", "optB88-vdW single point on a slab in our DFT code, with a search for lower electronic states, 2 runs (84 to 95 atoms): 35 to 61 s each on 16 vCPUs (AMD EPYC).", "RPBE single point on a slab in our DFT code, with a search for lower electronic states, 2 runs (84 to 95 atoms): 26 to 117 s each on 16 vCPUs (AMD EPYC).", "searches for saddles and their ends with a learned potential, and not DFT (95 atoms): 31 s on one shared H100.", "rev-vdW-DF2 relaxation of a held top in our DFT code, with the learned potential PET-MAD choosing the steps (95 atoms): 55 s on 16 vCPUs (AMD EPYC).", "rev-vdW-DF2 force constants of an adsorbate by finite differences in our DFT code, 2 runs (95 atoms): 466 to 476 s each on 16 vCPUs (AMD EPYC)."]}